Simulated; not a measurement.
{"formula": "Ca2LaZn6", "space_group": "P6/mmm", "property": "relaxed structure and formation energy", "method": {"name": "r²SCAN", "program": "dft", "known_error": "On alloys and other crystals with few anions or none in our tests, it missed measured formation enthalpies by 0.05 eV per atom and volumes by 1.5% on average. Its competing phases and elements may have used any of our builds. Put on one zero, their energies agreed within 0.13 meV per atom in nine of ten, but about one magnetic run in fifty ended in another state."}, "notes": ["A learned potential took the relaxation's first steps, and DFT finished it. No distortion of lower symmetry was looked for, except any that an order of spins or orbitals brings, so the crystal may be unstable against one.", "The hull is built from a list of measured and predicted phases of these elements, in the same method. Most of those were relaxed by a learned potential and then loosely by DFT, which in a few left the potential's cell as it was.", "The states at the Fermi level are averaged over about 0.1 eV.", "The formation energy is relative to fcc Ca, double hcp La and hcp Zn.", "Our list of phases has no other structure of this formula, so none was compared."], "structure": {"cell": {"a": 7.712, "c": 3.873}, "sites": [["Ca", "2c", "1/3", "2/3", 0], ["La", "1a", 0, 0, 0], ["Zn", "6k", 0.337, 0, 0.5]], "relaxed_in": "r²SCAN", "before_relaxation": {"source": "a calculated one from the Alexandria database", "space_group": "P6/mmm", "cell": {"a": 7.883, "c": 3.747}, "sites": [["Ca", "2c", "1/3", "2/3", 0], ["La", "1a", 0, 0, 0], ["Zn", "6k", 0.3363, 0, 0.5]]}}, "values": {"formation_energy_eV_per_atom": -0.318, "energy_above_hull_meV_per_atom": 28, "cohesive_energy_eV_per_atom": 2.2, "band_gap_eV": 0.0, "states_at_fermi_level_per_eV_per_atom": 0.66, "unenhanced_sommerfeld_coefficient_mJ_per_K2_per_mol_of_atoms": 1.56, "density_g_per_cm3": 5.09, "volume_Å3_per_atom": 22.16, "magnetic_order": "none", "dimensions_of_bonding": 3, "is_polar": false, "nearest_neighbours_Å": {"Zn–Zn": 2.51, "Ca–Zn": 3.21, "La–Zn": 3.24}, "neighbours": {"Ca": "12 Zn at 3.21 Å", "La": "12 Zn at 3.24 Å and 2 La at 3.87 Å", "Zn": "3 Zn (1 at 2.51 and 2 at 2.60 Å), 4 Ca at 3.21 Å and 2 La at 3.24 Å"}, "shortest_distances_of_other_pairs_Å": {"Ca–Ca": 3.87}, "lowest_mixture_of_other_formulas": [{"formula": "CaLaZn4", "space_group": "Imm2", "share_of_atoms": 0.667, "formation_energy_eV_per_atom": -0.359, "structure_is_from": "OQMD"}, {"formula": "CaZn2", "space_group": "Imma", "share_of_atoms": 0.333, "formation_energy_eV_per_atom": -0.318, "structure_is_from": "the Materials Project"}], "energy_above_that_mixture_meV_per_atom": 28}, "notes_on_the_results": {"notes": ["The relaxed crystal is itself among the listed phases, one from Alexandria.", "No lower state came from starting with parallel spins."]}, "run_times": {"relaxation_and_ground_state": ["The learned potential PET-MAD, first guess at the structure, which DFT may not use (9 atoms): 14 s on 4 vCPUs (AMD EPYC).", "r²SCAN single point, 5 runs (9 atoms): from 6 s (54 k-points, spin-polarised) to 11 s (225 k-points, spin-polarised, light settings) on 4 vCPUs (AMD EPYC), summing to 43 s.", "r²SCAN relaxation (9 atoms, 250 k-points, 5 steps): 17 s on 4 vCPUs (AMD EPYC).", "r²SCAN relaxation (9 atoms, 637 k-points, 4 steps): 11 s on 16 vCPUs (AMD EPYC).", "r²SCAN single point with band energies (9 atoms, 250 k-points, bands at 128 k-points): 6 s on 16 vCPUs (AMD EPYC).", "Together these used 9.5 vCPU-minutes."]}}